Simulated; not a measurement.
{"formula": "KV3O8", "space_group": "P2_1/m", "property": "electronic permittivity and Born charges", "method": {"name": "HSE06 perturbation theory, with the ions held, on the structure from r²SCAN", "program": "dft", "known_error": "In our tests of HSE06 on 19 crystals without moments, the electronic permittivity was typically 2% from the measured one, and at worst 35% too low."}, "notes": ["The indices and the reflectance, at normal incidence, hold well below the gap and above the vibrations, and the polarisability is by Clausius and Mossotti's relation. A single permittivity is a mean over directions, and the single index and the reflectance follow from the mean electronic permittivity. The principal indices are listed lowest first, and the birefringence is their spread.", "Tensors have x along a and y in the plane of a and b, and a Born tensor is that of the atom at its site's listed position, with a row for each direction of the field. An element's sites are numbered in the structure's order.", "The structure's stability wasn't tested in HSE06.", "The remaining notes are on the crystal's structure and ground state.", "In our tests on thirteen oxides of pentavalent V, the gap in r²SCAN was from 13% narrower than the measured one to 30% wider, and more often wider."], "values": {"electronic_permittivity": 3.9, "refractive_index": 1.98, "principal_refractive_indices": [1.715, 2.078, 2.11], "birefringence": 0.395, "reflectance_below_the_gap": 0.107, "electronic_polarisability_Å3_per_formula_unit": 18.8, "electronic_permittivity_tensor": [[4.41, 0, 0.26], [0, 4.32, 0], [0.26, 0, 2.99]], "born_charges_e": [{"site": "K", "mean": 1.43, "tensor": [[1.29, 0, 0], [0, 1.23, 0], [0.16, 0, 1.76]]}, {"site": "V1", "mean": 5.15, "tensor": [[6.96, 0, 2.18], [0, 6.18, 0], [0.77, 0, 2.32]]}, {"site": "V2", "mean": 4.27, "tensor": [[4.86, -0.01, -0.2], [-0.14, 5.17, 1.31], [0.39, 0.2, 2.78]]}, {"site": "O1", "mean": -2.2, "tensor": [[-1.9, 0, 0.09], [0, -3.83, 0], [-0.07, 0, -0.86]]}, {"site": "O2", "mean": -1.11, "tensor": [[-1.61, 0, 0.69], [0, -0.75, 0], [0.32, 0, -0.95]]}, {"site": "O3", "mean": -2.04, "tensor": [[-3.44, 1.24, -0.71], [1.16, -1.76, 0.21], [-0.35, 0.26, -0.92]]}, {"site": "O4", "mean": -2.52, "tensor": [[-2.94, 1.58, 0.04], [1.65, -3.2, 1.7], [-0.17, 0.88, -1.42]]}, {"site": "O5", "mean": -1.35, "tensor": [[-0.85, 0.47, -0.61], [0.46, -1.61, 0.97], [-0.46, 0.76, -1.58]]}]}, "structure": {"cell": {"a": 5.001, "b": 8.396, "c": 7.702, "beta": 98.37}, "sites": [["K", "2e", 0.0387, 0.25, 0.4395], ["V", "2e", 0.0735, 0.25, 0.9268], ["V", "4f", 0.4463, 0.5543, 0.1879], ["O", "2e", 0.4068, 0.25, 0.739], ["O", "2e", 0.8901, 0.25, 0.0789], ["O", "4f", 0.1226, 0.6003, 0.2319], ["O", "4f", 0.3179, 0.0877, 0.9942], ["O", "4f", 0.4205, 0.5652, 0.6638]], "relaxed_in": "r²SCAN", "starting_structure": "a calculated one from the Materials Project"}, "ground_state": {"method": "r²SCAN", "program": "dft", "energy_above_hull_meV_per_atom": 0, "magnetic_order": "none"}, "run_times": {"this_property": ["HSE06 single point (24 atoms, 16 k-points): 15 s on 16 vCPUs (AMD EPYC).", "HSE06 DFPT permittivity and Born charges with their ground state (24 atoms, 16 k-points, further k-points of its own for the field's response): 80 s on 16 vCPUs (AMD EPYC).", "Together these used 25 vCPU-minutes."]}}